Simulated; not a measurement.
{"film": "amorphous Al₃O₃N", "guest": "Ni", "charge": "0", "method": "Plane-wave PAW DFT in our DFT code, at Γ, in fixed periodic cells with one added atom of the guest. Many starts were proposed by a learned potential, and r²SCAN found every structure here, with a cutoff of 330 eV, coarse grids and a held total spin. Energies are single points at those structures, with a free spin and the program's search for lower electronic states, in r²SCAN, r²SCAN+rVV10 and PBEsol at 570 eV, and in HSE06 and DD-PBE0 at 510 eV. (The cutoffs are smooth, and the program's warnings quote their upper ends, 10% higher.) Another method may prefer another site, spin or path than r²SCAN's. DD-PBE0 is PBE0 with 1/ε∞ of exact exchange, here 0.31. A full shell with a wide gap was tested for a magnetic state only in r²SCAN. There is no spin–orbit coupling, and no thermal or zero-point term. A cell's highest filled and lowest empty Kohn–Sham levels are given where they lie at the guest, shifted for its images, which can put them outside the gap.", "cells": "The film is modelled by 6 periodic cells, with no surface, which were chosen from 12 for a low energy and a wide gap. First the learned potential PET-MAD-S 1.6 quenched them from the melt at a median rate of about 60 K/ps, with springs to keep hot anions from pairing. r²SCAN, in an earlier build of our DFT code, then aged each by keeping whichever of over 100 local disturbances lowered it, and r²SCAN+rVV10 relaxed it to zero stress. This record uses 2 of them.", "check_against_measurements": "This film and charge haven't been checked. In the method's main check, which it missed, singly charged ions' barriers in SiO₂ and As₂Se₃ were about a quarter too low. Six looser comparisons were from 56% too low to 31% too high, and four disputed or doubtful measurements were missed by factors of 2 to 9.", "known_errors": "Cells' barriers scatter by a median 21% of their mean. A missed chain leaves a barrier too high, and a missed site too low. Searched twice as hard from another seed, 11 barriers under 2.8 eV moved by a mean of 7% (37% at worst). Higher ones are usually too high: 11 moved by a mean of 12% (39% at worst), mostly downwards. The RPA, at r²SCAN's structures, differed from 113 full shells' barriers by a mean of 4%, and VASP's r²SCAN from 14 barriers by 1%. In cells four times as large, 9 barriers at charge +1 moved by a mean of 1.4%, and 3 other saddles weren't found again. Real films have rarer and deeper traps, and other defects, than a few small cells do.", "film_alone": {"atoms_in_a_cell": {"Al": 48, "N": 16, "O": 48}, "density_g_per_cm3": 3.19, "r²SCAN_permittivity_at_Γ_as_a_median_of_three_cells": {"static": 8.93, "optical": 3.19}, "gap_at_Γ_eV": {"r²SCAN": 3.8, "r²SCAN+rVV10": 3.74, "PBEsol": 3.14, "HSE06": 4.7, "DD-PBE0": 5.99}}, "definitions": "A cell's barrier is the highest top on the lowest chain of hops found that takes the guest from its lowest site to a site at least 10 Å away, and counts from the lowest site. The search, in r²SCAN, pulled the guest from the low sites in many directions, ran elastic bands between some of them, converged the saddles that mattered, and relaxed to both sides of each. The other methods were run only at the first site and r²SCAN's one or two highest tops, so they can miss their own highest. It's that atom's own barrier, with no field and no other defect. The charge is the whole cell's, and the barrier has no correction for its images. The film's strain energy is that of its atoms as they stand, with the guest taken away, over the untouched film. Its lasting change compares the last site with the first, each emptied and relaxed. Two of the film's atoms count as bonded up to 0.33 Å over their covalent radii's sum, unless both are Si, Ge, B or P and they share two or more N, O or C neighbours. A bond is listed as broken or made only if their distance also changes by over 0.5 Å, and a metal's contacts with metals, Si or Ge aren't listed.", "this_charge's_mean_energy_over_the_stablest_at_mid-gap_eV": {"r²SCAN": 0.54, "HSE06": 1.14}, "mean_barrier_eV": {"r²SCAN": 2.22, "r²SCAN+rVV10": 2.24, "PBEsol": 2.15, "HSE06": 2.22, "DD-PBE0": 2.25}, "methods_spread_percent_of_r²SCAN's": 5, "methods_agree_on_the_cells'_order": true, "rates": {"about": "log₁₀ of the rate a second of such a move, from each method's mean barrier, with an assumed prefactor of 10¹³ a second, no field, and the film and the charge unchanged. An error of 0.2 eV is 1.5 powers of ten at 400 °C.", "100 °C": {"r²SCAN": -17.0, "r²SCAN+rVV10": -17.3, "PBEsol": -16.0, "HSE06": -17.0, "DD-PBE0": -17.4, "r²SCAN's_slowest_and_fastest_cells": [-20.8, -13.2]}, "400 °C": {"r²SCAN": -3.6, "r²SCAN+rVV10": -3.8, "PBEsol": -3.1, "HSE06": -3.6, "DD-PBE0": -3.8, "r²SCAN's_slowest_and_fastest_cells": [-5.7, -1.5]}}, "by_cell": {"cell 1": {"search": "199 pulls and 14 bands met 78 sites and 17 converged saddles, in 5,745 force calls, of which the last 4,229 gained little or nothing.", "barrier_eV": {"r²SCAN": 2.5, "r²SCAN+rVV10": 2.51, "PBEsol": 2.3, "HSE06": 2.47, "DD-PBE0": 2.5}, "r²SCAN": {"lowest_site": {"film's_bonds_changed": {"broken": {"Al–O": 1}}, "neighbours_Å": "O 1.85, N 1.88, Al 2.19", "guest's_Bader_charge_e": -0.07, "cell's_moment_μB": 0, "highest_filled_level": {"over_the_film's_valence_edge_eV": 2.26, "share_on_the_guest": 0.87}, "film's_strain_energy_eV": 1.39, "atoms_within_3.6_Å_of_the_guest_xyz": "O -0.75 -1.20 -1.20; N 0.85 1.38 0.95; Al 1.71 0.84 -1.07; O -1.86 0.56 1.72; O -0.35 -1.70 1.94; Al 0.50 -1.32 -2.42; Al -0.43 1.47 2.39; Al 0.81 2.97 0.02; O 2.01 -0.46 -2.31; Al -2.10 -1.25 1.97; N 1.22 2.47 -1.73; Al -2.32 -1.97 -1.21; Al 2.23 1.51 2.12; Al 1.05 -1.33 3.09; O -0.82 3.42 -0.44; Al 0.38 -3.24 1.44; Al -0.59 2.76 -2.19; O 3.47 0.68 -0.62; N -2.11 1.64 -2.40"}, "highest_top": {"distance_from_the_lowest_site_Å": 9.5, "film's_bonds_changed_since_then": {"made": {"Al–O": 1}}, "neighbours_Å": "O 1.93, N 1.99, O 2.18, Al 2.32, Al 2.44", "guest's_Bader_charge_e": -0.09, "cell's_moment_μB": 0, "highest_filled_level": {"over_the_film's_valence_edge_eV": 2.64, "share_on_the_guest": 0.82}, "film's_strain_energy_eV": 0.75, "atoms_within_3.6_Å_of_the_guest_xyz": "O -1.59 0.88 0.63; N 0.70 -1.40 1.23; O 1.25 -0.79 -1.61; Al -1.39 -1.20 1.42; Al 1.08 -2.14 -0.44; Al -0.22 2.11 1.38; Al 1.93 0.02 1.66; O 1.55 1.77 1.38; Al 2.55 0.41 -1.18; Al -2.70 0.59 -0.71; O -2.51 -1.40 -0.16; O -1.98 -0.03 -2.22; Al -1.59 -1.79 -1.93; O -0.15 3.09 -0.11; O -0.37 -2.88 -1.15; O 1.96 1.93 -1.80; N 3.41 -0.21 0.39; O -0.79 1.56 3.01"}, "hops": [{"top_eV": 2.18, "neighbours_at_the_top_Å": "O 2.04, O 2.23, N 2.32, O 2.38, Al 2.40, Al 2.58", "next_site_eV": 1.33, "neighbours_there_Å": "O 1.91, N 1.94, Al 2.33, O 2.43, Al 2.48", "guest_moves_Å": 3.8, "film's_largest_move_Å": 0.6, "lesser_sites_passed": 1}, {"top_eV": 2.1, "neighbours_at_the_top_Å": "N 1.92, Al 2.23, O 2.40, Al 2.45, Al 2.60", "next_site_eV": 1.08, "neighbours_there_Å": "O 1.93, O 1.94, Al 2.48, Al 2.50", "guest_moves_Å": 2.2, "film's_largest_move_Å": 0.3, "lesser_sites_passed": 1}, {"top_eV": 1.92, "neighbours_at_the_top_Å": "O 1.86, O 2.10, Al 2.37, Al 2.45, O 2.45", "next_site_eV": 1.38, "neighbours_there_Å": "O 1.84, O 1.85, Al 2.33, Al 2.35, Al 3.04", "guest_moves_Å": 1.4, "film's_largest_move_Å": 0.4}, {"top_eV": 1.93, "neighbours_at_the_top_Å": "O 1.90, O 2.02, Al 2.23, O 2.26, Al 2.55", "next_site_eV": 0.74, "neighbours_there_Å": "O 1.85, O 1.86, O 2.17, Al 2.29, Al 2.53", "guest_moves_Å": 1.8, "film's_largest_move_Å": 0.2, "lesser_sites_passed": 1}, {"top_eV": 2.5, "neighbours_at_the_top_Å": "O 1.93, N 1.99, O 2.18, Al 2.32, Al 2.44", "next_site_eV": 1.49, "neighbours_there_Å": "N 1.83, O 1.85, Al 2.21, Al 2.36", "guest_moves_Å": 4.1, "film's_largest_move_Å": 1.2, "lesser_sites_passed": 5}, {"top_eV": 2.46, "neighbours_at_the_top_Å": "N 1.89, O 1.97, Al 2.19, Al 2.35, O 2.37, O 2.46, N 2.52", "next_site_eV": 1.57, "neighbours_there_Å": "O 1.84, N 1.89, Al 2.23, Al 2.33", "guest_moves_Å": 2.1, "film's_largest_move_Å": 0.4}], "film's_bonds_changed_at_the_end": {"broken": {"Al–O": 4}, "made": {"Al–O": 4}}, "lasting_change_in_the_film_eV": 0.62}}, "cell 2": {"search": "6 paths that a learned potential proposed, 425 pulls and 17 bands met 136 sites and 53 converged saddles, in 10,350 force calls, of which the last 3,592 gained little or nothing.", "barrier_eV": {"r²SCAN": 1.94, "r²SCAN+rVV10": 1.97, "PBEsol": 2.0, "HSE06": 1.97, "DD-PBE0": 2.0}, "r²SCAN": {"lowest_site": {"film's_bonds_changed": {"broken": {"Al–O": 5, "Al–N": 1}, "made": {"Al–O": 5}}, "neighbours_Å": "O 1.90, N 1.91, Al 2.35, Al 2.39", "guest's_Bader_charge_e": -0.18, "cell's_moment_μB": 0, "highest_filled_level": {"over_the_film's_valence_edge_eV": 1.77, "share_on_the_guest": 0.84}, "film's_strain_energy_eV": 2.19, "atoms_within_3.6_Å_of_the_guest_xyz": "O -1.72 0.24 0.76; N 1.19 -0.78 -1.28; Al 1.30 -0.33 1.93; Al -0.07 -2.13 -1.07; Al 0.83 0.61 -2.52; Al -2.67 -0.93 -0.26; O -1.69 -1.53 -1.72; Al -1.62 0.21 2.53; O -0.89 -2.95 0.37; O 0.01 0.01 3.23; N 0.41 2.38 -2.19; O 1.33 3.01 0.29; O 1.43 -2.08 2.14; N 2.98 0.57 1.60"}, "highest_top": {"distance_from_the_lowest_site_Å": 4.7, "film's_bonds_changed_since_then": {"broken": {"Al–O": 8}, "made": {"Al–O": 6, "Al–N": 1}}, "neighbours_Å": "O 1.87, O 2.07, Al 2.12, O 2.16, O 2.49", "guest's_Bader_charge_e": -0.02, "cell's_moment_μB": 0, "highest_filled_level": {"over_the_film's_valence_edge_eV": 3.25, "share_on_the_guest": 0.84}, "film's_strain_energy_eV": 2.8, "atoms_within_3.6_Å_of_the_guest_xyz": "O -1.21 0.19 -1.42; O 1.76 -1.09 0.09; Al 0.30 2.03 -0.52; O 0.15 1.04 1.89; O -1.09 -2.23 -0.19; Al 0.67 -2.44 0.16; Al -2.13 -1.28 -1.35; O -1.32 -1.42 2.30; Al -0.56 0.94 -2.83; O -2.47 0.90 1.78; O -1.12 2.97 -0.10; Al -1.10 0.37 2.97; Al 1.59 2.01 1.93; Al 3.05 -0.87 -1.02; O 0.01 2.50 -2.26; N 1.69 2.92 0.22; Al -2.49 -2.13 1.20; Al -2.35 2.44 0.98; O 1.05 -2.78 1.97; Al 3.09 1.80 -0.15"}, "hops": [{"top_eV": 1.07, "neighbours_at_the_top_Å": "N 1.88, O 2.24, Al 2.30, N 2.52", "next_site_eV": 0.05, "neighbours_there_Å": "N 1.86, N 1.94, Al 2.30, Al 2.45", "guest_moves_Å": 1.9, "film's_largest_move_Å": 0.5, "lesser_sites_passed": 1}, {"top_eV": 1.72, "neighbours_at_the_top_Å": "N 1.90, Al 2.27, N 2.41", "next_site_eV": 0.09, "neighbours_there_Å": "O 1.90, N 1.92, Al 2.34, Al 2.39", "guest_moves_Å": 1.9, "film's_largest_move_Å": 0.8, "lesser_sites_passed": 1}, {"top_eV": 0.94, "neighbours_at_the_top_Å": "O 2.00, N 2.28, N 2.41, Al 2.52, Al 2.71", "next_site_eV": 0.29, "neighbours_there_Å": "O 1.93, N 1.96, Al 2.37, Al 2.45", "guest_moves_Å": 1.6, "film's_largest_move_Å": 1.1, "lesser_sites_passed": 2}, {"top_eV": 1.94, "neighbours_at_the_top_Å": "O 1.87, O 2.07, Al 2.12, O 2.16, O 2.49", "next_site_eV": 1.02, "neighbours_there_Å": "O 1.90, O 1.99, Al 2.24, Al 2.93", "guest_moves_Å": 6.1, "film's_largest_move_Å": 1.2, "lesser_sites_passed": 9}, {"top_eV": 1.91, "neighbours_at_the_top_Å": "O 1.93, N 2.25, Al 2.26, O 2.27, Al 2.38", "next_site_eV": 1.25, "neighbours_there_Å": "O 1.88, N 1.91, Al 2.22, Al 2.99", "guest_moves_Å": 1.9, "film's_largest_move_Å": 0.6, "lesser_sites_passed": 1}, {"top_eV": 1.76, "neighbours_at_the_top_Å": "O 1.94, N 2.01, O 2.23, Al 2.40, Al 2.41, O 2.43, Al 2.48", "next_site_eV": 1.15, "neighbours_there_Å": "O 1.83, O 1.86, O 2.09, Al 2.19, Al 2.32, Al 2.39", "guest_moves_Å": 3.2, "film's_largest_move_Å": 0.9, "lesser_sites_passed": 1}], "film's_bonds_changed_at_the_end": {"broken": {"Al–O": 7}, "made": {"Al–O": 6, "Al–N": 1}}, "lasting_change_in_the_film_eV": -1.18}}}, "doubts": ["Some of these results are doubtful; see the notes after them."], "notes_on_the_results": {"doubts": ["In cell 1 the guest leaves the film damaged, so a lower way probably exists, which may be a collective one.", "At the highest top in cell 2, the state in DD-PBE0 has opposite spins on different atoms, but the structure was found without spin."]}, "run_times": ["further relaxations at one charge, in r²SCAN at the searches' cutoff, in our DFT code, 2 runs (113 atoms): 67 to 83 s each on one H100.", "a stretch of the search for hops, in r²SCAN at the searches' cutoff, in our DFT code, 3 runs (113 atoms): 353 to 766 s each on one H100.", "bands that could complete a lower chain, in r²SCAN at the searches' cutoff, in our DFT code (113 atoms): 57 s on one H100.", "single points in r²SCAN, with the search for lower states, in our DFT code, 8 runs (112 to 113 atoms): 43 to 645 s each on 8 vCPUs (AMD EPYC 9755).", "single points in r²SCAN, then r²SCAN+rVV10, then PBEsol, with the search for lower states, in our DFT code, 6 runs (113 atoms): 154 to 506 s each on 8 vCPUs (AMD EPYC 9755).", "single points in HSE06, then DD-PBE0, with the search for lower states, in our DFT code, 6 runs (113 atoms): 29 to 44 s each on one H100.", "relaxations of the film with the guest taken out, in r²SCAN at the searches' cutoff, in our DFT code, 2 runs (112 atoms): 102 to 118 s each on 4 vCPUs (AMD EPYC 9755).", "searches for saddles and their ends with a learned potential, and not DFT, 2 runs (113 atoms): 270 to 348 s each on one shared H100.", "saddles from proposed paths, in r²SCAN at the searches' cutoff, in our DFT code (113 atoms): 92 s on one H100."]}